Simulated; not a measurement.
{"formula": "RhPdGa2", "space_group": "C2/m", "property": "electric field gradients and quadrupole couplings", "method": {"name": "r²SCAN", "program": "our DFT code", "known_error": "In our tests on 74 crystals, 83 quadrupole couplings of various elements lay typically 10% from the measured ones, and within 25% four times in five, though small ones can be far off."}, "notes": ["The gradients are for atoms at rest. Vzz is the tensor's principal value of largest size. A coupling is the size of eQVzz/h, for the isotope's tabulated quadrupole moment Q (Stone, IAEA, INDC(NDS)-0833, 2021). A site's number counts its element's sites in the structure's order.", "The gradient at Pd is what is left of large parts that cancel. In our repeats of gradients over 0.3 × 10²¹ V/m² that passed our other checks, our DFT code's and VASP's sizes differed by over a quarter at 3 of 36 sites of Pd and 12 of 55 of Pt."], "caution": "Some of these results are doubtful; see the notes after them.", "structure": {"cell": {"a": 17.683, "b": 2.991, "c": 4.295, "beta": 96.74}, "sites": [["Rh", "4i", 0.0618, 0, 0.2903], ["Pd", "4i", 0.1824, 0, 0.8518], ["Ga", "4i", 0.3156, 0, 0.647], ["Ga", "4i", 0.4405, 0, 0.212]], "relaxed_in": "r²SCAN", "starting_structure": "a calculated one from the Alexandria database"}, "values": {"sites": {"Rh": {"Vzz_1e21_V_per_m2": -1.22, "asymmetry": 0.62}, "Pd": {"Vzz_1e21_V_per_m2": 2.35, "asymmetry": 0.65, "isotope": "105Pd", "quadrupole_coupling_size_MHz": 37.5, "highest_NQR_line_MHz": 10.5}, "Ga1": {"Vzz_1e21_V_per_m2": -4.2, "asymmetry": 0.25, "Vzz_axis": "at 28° to its shortest bond (to Pd)", "isotope": "69Ga", "quadrupole_coupling_size_MHz": 17.4, "highest_NQR_line_MHz": 8.77}, "Ga2": {"Vzz_1e21_V_per_m2": -1.66, "asymmetry": 0.84, "Vzz_axis": "at 78° to its shortest bond (to Rh)", "isotope": "69Ga", "quadrupole_coupling_size_MHz": 6.88, "highest_NQR_line_MHz": 3.82}}}, "ground_state": {"method": "r²SCAN", "program": "our DFT code", "energy_above_hull_meV_per_atom": 45, "magnetic_order": "none"}, "notes_on_the_results": {"notes": ["By Löwdin's projections, Ga1's p orbital along the axis of Vzz holds 0.80 electrons, and the two across it 0.69 each on average; Ga2's p orbital along the axis of Vzz holds 0.74 electrons, and the two across it 0.71 each on average. These counts move charge from anions to cations, so they compare only between sites with like neighbours, and to about 0.03 electron. In our tests an imbalance of under 0.2 electron followed the gradient poorly.", "At Rh and Pd, a coarser mesh of k-points may change the gradient by up to a quarter, or by 0.04 × 10²¹ V/m² where it is small.", "Where the asymmetry is near 1, Vzz's sign and axis say little."]}, "run_times": {"this_property": ["Our DFT code, r²SCAN single point with electric field gradients, 2 runs (8 atoms): 24 s (1,728 k-points) and 49 s (3,960 k-points) on 16 vCPUs (AMD EPYC).", "Our DFT code, r²SCAN single point (8 atoms, 960 k-points): 18 s on 16 vCPUs (AMD EPYC).", "Together these used 24 vCPU-minutes."]}}